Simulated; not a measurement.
{"formula": "RbBr", "space_group": "Fm-3m", "property": "relaxed structure and ground state", "method": {"name": "BEEF-vdW", "program": "VASP 6.6.1", "in_general": "The crystal is relaxed with density functional theory in VASP, a plane-wave PAW code, using BEEF-vdW, a nonlocal van der Waals functional that was trained on molecules, solids and surfaces, with spin. DFT starts from a learned potential's guess (PET-MAD or PET-OMat) where that lies near the starting structure, and from the starting structure too where the guess goes far. A few collinear magnetic orders are tried wherever a moment survives, and the relaxation keeps the starting symmetry unless such an order lowers it. All this is at 0 K, for perfectly ordered crystals, without zero-point energy, spin–orbit coupling or a Hubbard U. VASP gives the energies, forces and stresses, and our own optimiser moves the atoms and the cell, with the stress corrected for the finite cutoff."}, "structure": {"cell": {"a": 7.091}, "sites": [["Rb", "4a", 0, 0, 0], ["Br", "4b", 0.5, 0.5, 0.5]], "relaxed_in": "BEEF-vdW", "starting_structure": "a measured one from the Crystallography Open Database", "before_relaxation": {"space_group": "Fm-3m", "cell": {"a": 6.877}, "sites": [["Rb", "4a", 0, 0, 0], ["Br", "4b", 0.5, 0.5, 0.5]]}}, "values": {"volume_Å3_per_atom": 44.57, "density_g_per_cm3": 3.08, "formation_energy_eV_per_atom": -1.851, "band_gap_eV": 4.21, "least_direct_gap_eV": 4.21, "magnetic_order": "none"}, "measured": ["Measured at an unlisted temperature: a = 6.877 Å (source paper unknown; COD 9009737). That cell is probably in the old kX units, and so may be 0.2% too short. The relaxed volume is 9.6% larger.", "That cell is probably in kX units, and so 0.2% too short, which makes its volume 0.6% too small."], "notes_on_the_results": {"notes": ["Relaxed RbBr: space group Fm-3m, 2 atoms in the primitive cell, 44.57 Å³ per atom, 3.08 g/cm³", "Neighbours: Rb has 6 Br at 3.55 Å [RbBr₆ octahedron]. Br has 6 Rb at 3.55 Å.", "Formation energy: −1.851 eV per atom, from bcc Rb (space group Im-3m) and solid Br₂ (space group Cmce).", "Magnetism: no moments survive from a start with parallel spins.", "Band gap (BEEF-vdW): 4.21 eV, direct, at Γ."]}, "run_times": {"this_calculation": ["VASP, BEEF-vdW single point (2 atoms, 4×4×4 k-mesh, spin-polarised, light settings): 16 s on 16 vCPUs (AMD EPYC).", "The learned potential PET-OMat, finite-difference Hessian to precondition DFT's relaxation, 2 runs (2 atoms): 10 s each on 4 vCPUs (AMD EPYC).", "VASP, BEEF-vdW relaxation, 2 runs (2 atoms): 32 s (4×4×4 k-mesh, 2 steps) and 57 s (6×6×6 k-mesh, 3 steps) on 16 vCPUs.", "VASP, BEEF-vdW single point with band energies (2 atoms, 5×5×5 k-mesh, bands at 31 k-points): 25 s on 16 vCPUs (Intel Xeon).", "Together these used 36 vCPU-minutes."]}}